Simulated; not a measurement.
{"formula": "ZrAsO4", "space_group": "Cm", "property": "lattice thermal conductivity", "of": {"temperature_K": 600}, "method": {"name": "the phonons' Boltzmann equation with three-phonon, four-phonon and isotope scattering, and wave-like tunnelling between branches, on forces from r²SCAN", "program": "The DFT code, phono3py 4.13 and FourPhonon 1.3, with our own scripts for the force constants", "known_error": "In our test of r²SCAN near 300 K on 7 crystals with such strongly damped phonons, it was typically a factor of 1.4 from the measured value, and mostly too low."}, "notes": ["The crystal is taken as perfectly ordered, and any mixing of its elements on one kind of site, as in a solid solution, would usually lower the conductivity, and greatly if their masses differ widely.", "The conductivity is a mean over directions, for the perfect lattice as it is at 0 K, whether or not that survives to this temperature.", "The force constants were fitted to the forces in 142 randomly displaced supercells, with Born charges found by perturbation theory with r²SCAN.", "The strongest bonds set the cubic forces' share, which says little of a loosely held atom.", "The carriers' medians are weighted by the heat that each mode carries, and that of the free path needn't be the product of the other two. These medians follow whichever modes still carry the heat, so more scattering can raise them.", "The carriers' speed along a direction is only its part that way, and the figures that name no direction are of the mean.", "Branches are counted from the lowest at each wavevector.", "The phonons' mesh has 882 wavevectors, and a listed mode's share of the heat is that of all its equivalent wavevectors together. The modes nearest Γ also stand for the longer waves that the mesh misses, so their shares, and those of the lowest frequencies, depend on the mesh. The four-phonon rates are sampled at random, so the lifetime and share of a mode that is scattered mostly that way can be far off.", "Tunnelling between branches is in the conductivity, and is left out of the shares of the heat and of the medians.", "An element's sites are numbered in the order in which the structure lists them.", "Wavevectors q are in the reciprocal axes of the conventional cell.", "The remaining notes are on the crystal's structure and ground state.", "The gap in r²SCAN is typically 20 to 30% too narrow, by our tests."], "caution": "Some of these results are doubtful; see the notes after them.", "values": {"conductivity_W_per_m_K": 2.3, "conductivity_by_axis_W_per_m_K": {"a": 2.5, "b": 3.1, "c": 1.7}, "principal_conductivities_W_per_m_K": [1.4, 2.5, 3.1], "isotopically_pure_conductivity_W_per_m_K": 2.3, "conductivity_in_100_nm_grains_W_per_m_K": 2.0, "conductivity_by_axis_within_one_100_nm_grain_W_per_m_K": {"a": 2.1, "b": 2.7, "c": 1.4}, "frequency_below_which_heat_is_carried_in_100_nm_grains_cm-1": {"50%": 69, "90%": 304}, "percent_of_heat_by_the_lowest_three_branches_in_100_nm_grains": 71, "lattice_thermal_diffusivity_mm2_per_s": 0.92, "isochoric_heat_capacity_MJ_per_m3_K": 2.53, "heat_carriers": {"median_free_path_nm": 9.9, "median_speed_km_per_s": 2.8, "median_lifetime_ps": 3.2, "percent_of_heat_capacity_that_carries_half_the_heat": 1.1}, "heat_carriers_along_the_best_direction": {"median_speed_km_per_s": 2.3, "median_lifetime_ps": 2.8, "percent_of_heat_capacity_that_carries_half_the_heat": 0.79}, "heat_carriers_along_the_worst_direction": {"median_speed_km_per_s": 1.6, "median_lifetime_ps": 3.9, "percent_of_heat_capacity_that_carries_half_the_heat": 0.45}, "frequency_below_which_heat_is_carried_cm-1": {"50%": 60, "90%": 231}, "percent_of_heat_by_frequency_cm-1": {"0 to 100": 77, "100 to 200": 11, "200 to 300": 3, "300 to 400": 2, "400 to 500": 0, "500 to 600": 1, "600 to 700": 2, "over 700": 4}, "percent_of_heat_by_branch": {"1": 34, "2": 31, "3": 12, "4": 4, "5": 1, "6": 2, "7 to 36": 16}, "modes_that_carry_the_most_heat": [{"branch": 1, "at": "q = (0, 1/7, 0)", "equivalent_wavevectors": 2, "frequency_cm-1": 19, "speed_km_per_s": 2.6, "lifetime_ps": 56, "percent_of_heat": 2.5}, {"branch": 2, "at": "q = (0, 1/7, 0)", "equivalent_wavevectors": 2, "frequency_cm-1": 25, "speed_km_per_s": 3.5, "lifetime_ps": 28, "percent_of_heat": 2.2}, {"branch": 1, "at": "q = (1/7, 1/7, 0)", "equivalent_wavevectors": 4, "frequency_cm-1": 25, "speed_km_per_s": 2.9, "lifetime_ps": 24, "percent_of_heat": 2.0}, {"branch": 2, "at": "q = (0, 1/7, 1/9)", "equivalent_wavevectors": 4, "frequency_cm-1": 34, "speed_km_per_s": 3.6, "lifetime_ps": 14, "percent_of_heat": 1.9}, {"branch": 1, "at": "q = (0, 0, 1/9)", "equivalent_wavevectors": 2, "frequency_cm-1": 14, "speed_km_per_s": 2.6, "lifetime_ps": 52, "percent_of_heat": 1.8}, {"branch": 2, "at": "q = (1/7, 0, 0)", "equivalent_wavevectors": 2, "frequency_cm-1": 16, "speed_km_per_s": 2.9, "lifetime_ps": 40, "percent_of_heat": 1.5}, {"branch": 3, "at": "q = (1/7, 1/7, 0)", "equivalent_wavevectors": 4, "frequency_cm-1": 56, "speed_km_per_s": 6.3, "lifetime_ps": 3.6, "percent_of_heat": 1.4}, {"branch": 1, "at": "q = (1/7, 0, 0)", "equivalent_wavevectors": 2, "frequency_cm-1": 12, "speed_km_per_s": 2.1, "lifetime_ps": 69, "percent_of_heat": 1.4}], "heat_capacity_weighted_anharmonic_linewidth_percent_of_frequency": 5.6, "cubic_forces_at_classical_thermal_displacements_percent_of_harmonic": 21, "four_phonon_percent_of_heat_carrying_phonons_scattering": 25, "tunnelling_percent_of_conductivity": 24}, "structure": {"cell": {"a": 8.721, "b": 6.669, "c": 6.525, "beta": 109.68}, "sites": [["Zr", "2a", 0, 0, 0], ["Zr", "2a", 0.4659, 0, 0.1937], ["As", "2a", 0.5447, 0, 0.7677], ["As", "2a", 0.9133, 0, 0.4271], ["O", "2a", 0.0278, 0, 0.689], ["O", "2a", 0.238, 0, 0.1572], ["O", "2a", 0.7157, 0, 0.3925], ["O", "2a", 0.7508, 0, 0.8863], ["O", "4b", 0.4712, 0.3129, 0.2909], ["O", "4b", 0.4924, 0.1815, 0.9395]], "relaxed_in": "r²SCAN", "starting_structure": "a calculated one from the Open Quantum Materials Database"}, "ground_state": {"method": "r²SCAN", "program": "dft", "energy_above_hull_meV_per_atom": 45, "magnetic_order": "none"}, "notes_on_the_results": {"notes": ["The direction of the lowest principal value lies 8° from the normal to a and b.", "The conductivity would be 30% higher without four-phonon scattering, and 1% lower in the relaxation-time approximation.", "Our own correction for the longest sound waves, which phono3py's mesh samples poorly, gives 9% of the conductivity.", "The grains' walls are taken to scatter every phonon. The conductivity in grains includes 0.57 W/(m K) of tunnelling, which was calculated again with the walls' scattering added to the modes' widths. The values by axis within one grain include tunnelling.", "Tunnelling isn't calculated again for the mean values without four-phonon scattering and with one isotope of each element, but is held at 0.57 W/(m K).", "By the fitted force constants, the lowest optical mode at Γ is 53 cm⁻¹, with 95% of its kinetic energy on O (25% on O6 and 21% on O4); and the lowest mode of the waves that double the cell, at q = (0, 0, 1/2), is 36 cm⁻¹, with 66% of its kinetic energy on O (20% on O4 and 18% on O3), 21% on As (11% on As2) and 13% on Zr. Under 40 cm⁻¹ the fit can be off by tens of cm⁻¹, and can hide a weak instability. A mode can be low because its atoms are heavy, so these shares needn't show which atom is held most loosely.", "At 600 K its phonons are strongly damped. Heat then also shifts their frequencies, which is left out, and can change the value by a third or more.", "A separate calculation of its harmonic spectrum, by frozen waves, found no imaginary mode at its own wavevectors."]}, "run_times": {"this_property": ["Drawing of randomly displaced supercells: 2 s on 4 vCPUs (AMD EPYC).", "r²SCAN single point, 86 runs: from 11 s (36 atoms, 4 k-points) to 35 s (60 atoms, 4 k-points) on 4 vCPUs, summing to 27 min.", "r²SCAN single point, 60 runs: from 7 s to 25 s (both of those: 48 atoms, 2×2×2 k-mesh) on 16 vCPUs (AMD EPYC), summing to 10 min.", "r²SCAN DFPT permittivity and Born charges with their ground state (12 atoms, 48 k-points, further k-points of its own for the field's response): 12 s on 16 vCPUs (AMD EPYC).", "phono3py and FourPhonon, phonon Boltzmann transport with three-phonon scattering and randomly sampled four-phonon processes, after a fit of force constants to given forces (12 atoms, 882 three-phonon q-points): 11 min on 16 vCPUs (AMD EPYC).", "Together these used 7.3 vCPU-hours."]}}